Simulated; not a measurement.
{"formula": "Rh3IrGe4", "space_group": "Pm", "property": "electric field gradients and quadrupole couplings", "method": {"name": "r²SCAN", "program": "dft", "known_error": "These runs use's own PAW data, which differ from the ground state's."}, "notes": ["The gradients are for atoms at rest. Vzz is the tensor's principal value of largest size. A coupling is the size of eQVzz/h, for the isotope's tabulated quadrupole moment Q (Stone, IAEA, INDC(NDS)-0833, 2021). A site's number counts its element's sites in the structure's order.", "Spin–orbit coupling is left out, which can move the gradients at and beside Ir. In our tests it moved some heavy elements' by next to nothing, and Bi's in Bi₂Se₃ by over half."], "values": {"sites": {"Rh1": {"Vzz_1e21_V_per_m2": 6.55, "asymmetry": 0.18}, "Rh2": {"Vzz_1e21_V_per_m2": 6.56, "asymmetry": 0.11}, "Rh3": {"Vzz_1e21_V_per_m2": 6.65, "asymmetry": 0.17}, "Ir": {"Vzz_1e21_V_per_m2": 21.8, "asymmetry": 0.07, "Vzz_axis": "along b", "isotope": "191Ir", "quadrupole_coupling_size_MHz": 429, "highest_NQR_line_MHz": 215}, "Ge1": {"Vzz_1e21_V_per_m2": -8.71, "asymmetry": 0.05, "isotope": "73Ge", "quadrupole_coupling_size_MHz": 41.3, "highest_NQR_line_MHz": 6.88}, "Ge2": {"Vzz_1e21_V_per_m2": -7.12, "asymmetry": 0.12, "isotope": "73Ge", "quadrupole_coupling_size_MHz": 33.7, "highest_NQR_line_MHz": 5.62}, "Ge3": {"Vzz_1e21_V_per_m2": -9.06, "asymmetry": 0.01, "isotope": "73Ge", "quadrupole_coupling_size_MHz": 43.0, "highest_NQR_line_MHz": 7.16}, "Ge4": {"Vzz_1e21_V_per_m2": -7.46, "asymmetry": 0.19, "isotope": "73Ge", "quadrupole_coupling_size_MHz": 35.3, "highest_NQR_line_MHz": 5.87}}}, "structure": {"cell": {"a": 5.644, "b": 3.379, "c": 6.386, "beta": 90.12}, "sites": [["Rh", "1a", 0, 0, 0], ["Rh", "1a", 0.5004, 0, 0.09], ["Rh", "1b", 0.0086, 0.5, 0.5899], ["Ir", "1b", 0.5091, 0.5, 0.5002], ["Ge", "1a", 0.3123, 0, 0.7279], ["Ge", "1a", 0.8116, 0, 0.3628], ["Ge", "1b", 0.1984, 0.5, 0.2251], ["Ge", "1b", 0.6969, 0.5, 0.8642]], "relaxed_in": "r²SCAN", "starting_structure": "a calculated one from the Open Quantum Materials Database"}, "ground_state": {"method": "r²SCAN", "program": "dft", "energy_above_hull_meV_per_atom": 0, "magnetic_order": "none"}, "notes_on_the_results": {"notes": ["By Löwdin's projections in the DFT code, Ir's d orbitals hold 8.08 electrons, and dxy + dx²−y² − (dxz + dyz)/2 − dz² is −0.07, with z along the axis of Vzz. These counts move charge from anions to cations, so they compare only between sites with like neighbours, and to about 0.03 electron. A positive imbalance makes Vzz more positive, but uneven p orbitals, which aren't counted, often outweigh it.", "The gradient at Ir is less sure than the known error says.", "At Rh1, Rh2, Rh3, Ge1, Ge2, Ge3 and Ge4, a coarser mesh of k-points may change the gradient by up to a quarter, or by 0.04 × 10²¹ V/m² where it is small."]}, "run_times": {"this_property": ["r²SCAN single point with electric field gradients (8 atoms, 3,060 k-points): 83 s on 16 vCPUs (Intel Xeon).", "r²SCAN single point with electric field gradients on a coarser k-mesh as a check (8 atoms, 1,456 k-points): 53 s on 4 vCPUs (AMD EPYC).", "r²SCAN single point (8 atoms, 720 k-points): 21 s on 16 vCPUs (AMD EPYC).", "Together these used 31 vCPU-minutes."]}}